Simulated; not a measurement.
{"formula": "ZnMo2O7", "space_group": "P2_1", "property": "piezoelectric response", "method": {"name": "r²SCAN, from the Berry phases and stresses of strained cells, the Born charges and the vibrations at Γ, at 0 K", "program": "dft", "known_error": "In our tests of r²SCAN on three crystals like wurtzite, d₃₃ was 2 to 20% from the measured one, and a soft crystal's coefficients, or those whose electrons' and atoms' parts largely cancel, can be much further off."}, "notes": ["The coefficients are the independent ones of one domain, in Voigt's notation, with x along a and y in the plane of a and b. e is for a held strain, and d for a free crystal.", "The remaining notes are on the crystal's structure and ground state.", "In a wide-gap oxide of Ti, V, Nb, Ta, Mo or W, the gap in r²SCAN is typically 0 to 15% below the measured edge of absorption, by our tests."], "caution": "Some of these results are doubtful; see the notes after them.", "values": {"largest_longitudinal_e_C_per_m2": 0.26, "largest_longitudinal_d_pC_per_N": 9.2, "largest_shear_d_pC_per_N": 13.5, "size_of_hydrostatic_d_pC_per_N": 20.8, "largest_longitudinal_g_mV_m_per_N": 139, "largest_thickness_coupling_k2_percent": 3.9, "largest_shear_thickness_coupling_k2_percent": 2.0, "largest_clamped_film_e31f_C_per_m2": 0.35, "largest_harvesting_figure_GPa": 1.9, "e_C_per_m2": {"e14": 0.19, "e16": 0.0, "e21": -0.33, "e22": -0.18, "e23": -0.34, "e25": 0.02, "e34": 0.02, "e36": 0.04}, "d_pC_per_N": {"d14": 10.1, "d16": -0.4, "d21": -10.8, "d22": -3.4, "d23": -6.6, "d25": 12.8, "d34": 1.1, "d36": 3.6}, "elastic_constants_GPa": {"C11": 40.2, "C12": 4.5, "C13": -0.6, "C22": 20.4, "C23": 7.7, "C33": 71.8, "C44": 18.7, "C55": 14.8, "C66": 10.2, "C15": 9.0, "C25": -1.2, "C35": 11.8, "C46": 0.5}}, "structure": {"cell": {"a": 5.303, "b": 8.843, "c": 7.757, "beta": 84.76}, "sites": [["Zn", "2a", 0.148, 0, 0.3988], ["Mo", "2a", 0.3249, 0.4749, 0.8893], ["Mo", "2a", 0.3853, 0.6155, 0.3385], ["O", "2a", 0.0248, 0.5058, 0.8195], ["O", "2a", 0.1965, 0.4894, 0.4658], ["O", "2a", 0.2543, 0.7882, 0.409], ["O", "2a", 0.3099, 0.0889, 0.5983], ["O", "2a", 0.4023, 0.2853, 0.8654], ["O", "2a", 0.3266, 0.5333, 0.1191], ["O", "2a", 0.4558, 0.0772, 0.244]], "relaxed_in": "r²SCAN", "starting_structure": "a calculated one from the Alexandria database"}, "ground_state": {"method": "r²SCAN", "program": "dft", "energy_above_hull_meV_per_atom": 52, "magnetic_order": "none"}, "notes_on_the_results": {"notes": ["The longitudinal e is largest in size along (x, y, z) = (−0.52, 0.71, 0.49), at −0.26 C/m². Of that, −0.09 comes from the electrons with the atoms held, and −0.17 from the atoms' shifts, to which the vibration at 217 cm⁻¹ (68% O and 23% Zn, by kinetic energy) gives −0.14.", "A plate's most nearly longitudinal thickness vibration has a coupling k² of up to 3.9%, with the plate's normal along (x, y, z) = (−0.62, 0.71, 0.35). Along it, the static permittivity with the cell held is 7.4, and the stiffness against stretching is 25 GPa. A shear thickness vibration's k² is up to 2.0%, with the normal along (x, y, z) = (−0.83, 0.47, 0.29). Its motion is along (x, y, z) = (0.06, 0.58, 0.81), with an e of 0.15 C/m² in size and a stiffness at zero field of 17.8 GPa. The static permittivity along that normal is 6.8.", "In a film that its substrate holds in the plane, the transverse coefficient e₃₁,f, which is the charge on its faces for a stretch in the plane, is up to 0.35 C/m² in size, with the film's normal along (x, y, z) = (0.69, 0.69, 0.21). With that normal, e₃₁,f is −0.35 C/m² for a stretch along (x, y, z) = (0.03, −0.32, 0.95), against −0.13 for one across that. Of the −0.35, −0.13 comes from the electrons with the atoms held, and −0.22 from the atoms' shifts. The harvesting figure e₃₁,f²/ε is up to 1.9 GPa, with the normal along (x, y, z) = (0.77, 0.61, 0.20), where the film's relative permittivity is 7.2.", "In size, the largest longitudinal d is 9.2 pC/N, along (x, y, z) = (−0.62, −0.62, 0.49). The largest voltage coefficient g of a plate with electrodes on its faces, which is d over the free crystal's permittivity, both along its normal, is 139 mV m/N, along (x, y, z) = (−0.64, 0.58, 0.51). The largest shear coefficient of any cut is 13.5 pC/N in size, with the field along b, and the shear in the plane normal to the field. The hydrostatic coefficient, which is the polarisation that an equal pressure on all sides gives, is 20.8 pC/N in size. The least principal strain coefficient for a field along the polar axis is too unsure to count as a result, since a small error in the forces would change it by more than a quarter. The smaller entries of d are as uncertain, though the largest is firm.", "Those oversensitive figures came out as follows: the least principal strain coefficient 1.9 pC/N.", "The lowest vibration at Γ, at 21 cm⁻¹, is too near zero to tell whether the crystal would distort.", "The remaining notes are on the crystal's structure and ground state.", "The crystal's relaxation moved far from the starting structure."]}, "run_times": {"this_property": ["r²SCAN DFPT Γ-point phonons, permittivity and Born charges with their ground state (20 atoms, 36 k-points, further k-points of its own for the field's response): 78 s on 16 vCPUs (AMD EPYC).", "r²SCAN single point with Berry-phase polarisation, 5 runs (20 atoms, 60 k-points): 91 to 97 s each on 4 vCPUs (AMD EPYC), summing to 8.0 min.", "r²SCAN single point with Berry-phase polarisation, 4 runs (20 atoms, 60 k-points): 50 to 57 s each on 16 vCPUs (AMD EPYC), summing to 3.5 min.", "Together these used 1.8 vCPU-hours."]}}